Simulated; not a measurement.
{"formula": "SbPoCl", "space_group": "P6_3mc", "property": "refractive index and optical absorption", "method": {"name": "r²SCAN with spin–orbit coupling, by independent particles, with the shift that would give HSE06's gap without the coupling, and without excitons, local fields or phonons", "program": "dft"}, "notes": ["Optical spectrum by independent particles, in the DFT code with r²SCAN and spin–orbit coupling, on the structure that r²SCAN+rVV10 relaxed, without excitons, local fields or phonons. Each transition is smeared by 0.1 eV, which limits how well an onset is placed.", "The remaining notes are on the crystal's structure and ground state.", "Nearly all the compounds of Po from which the hull is built are copies of like elements' compounds, so a missing competing phase is likelier than usual.", "The ground state's two gaps alone don't show whether spin–orbit coupling has inverted the bands.", "Without spin–orbit coupling, the gap in r²SCAN+rVV10 of a compound of Pb, Bi or Po can be far wider than the real one, as it is in PbTe and Bi₂Te₃.", "With spin–orbit coupling a gap in r²SCAN+rVV10 is usually too narrow, unless the bands are inverted, so it needn't be nearer the real one than the gap without."], "caution": "Some of these results are doubtful; see the notes after them.", "structure": {"cell": {"a": 4.219, "c": 12.374}, "sites": [["Sb", "2b", "1/3", "2/3", 0], ["Po", "2b", "1/3", "2/3", 0.3562], ["Cl", "2a", 0, 0, 0.1404]], "relaxed_in": "r²SCAN+rVV10", "starting_structure": "a calculated one, made by putting other elements into a structure from the Materials Project or the Crystallography Open Database, with its cell estimated from like compounds, by learned potentials and a fit to DFT's volumes"}, "values": {"refractive_index_at_589_nm": null, "onset_of_direct_absorption_at_1_per_μm_eV": null}, "ground_state": {"method": "r²SCAN+rVV10", "program": "dft", "energy_above_hull_meV_per_atom": 0, "magnetic_order": "none"}, "notes_on_the_results": {"notes": ["Since the unshifted direct gap with the coupling is so narrow, none of the figures in these notes is given as a value.", "Every transition is moved up by 0.22 eV, which without the coupling would make the least direct gap 0.78 eV, as in HSE06. The coupling narrows r²SCAN's least direct gap by 0.47 eV, to 0.10 eV, which the shift makes 0.32 eV. It narrows r²SCAN's band gap by 0.48 eV, and the same change turns the 0.78 eV in HSE06 into 0.31 eV.", "Averaged over polarisations, absorption reaches 1 per μm (10⁴ cm⁻¹) at 0.57 eV, which is 0.27 eV above the band gap of 0.31 eV, and 10 per μm at 1.44 eV. At 589 nm (2.10 eV) it is 28 per μm.", "Some polarisation reaches 1 per μm at 0.41 eV, and at 0.79 eV all of them do, a spread of 0.38 eV. By axis, it is first reached at 0.41 eV across c and 0.79 eV along c. In between, the strongest absorption falls back to 0.95 per μm, at 0.54 eV.", "Up to 7 eV, the mean ε₂, smoothed by 0.1 eV, has peaks of 18 at 2.9 eV and 14 at 4.3 eV.", "With the ions held, the mean permittivity is 14.93 in the static limit, for a long-wave index of 3.86 and a birefringence of 0.827. At 589 nm the mean refractive index is 3.93 (4.16 across c and 3.51 along c), with a birefringence of 0.647. That photon's energy lies above the direct gap, so the index there is the real part of a complex one, and can change fast with the wavelength. The mean index doesn't rise from 656 nm to 486, where it is 4.18 and 4.15, so it has no Abbe number.", "Sunlight (AM1.5G) offers 68.9 mA/cm² above the band gap of 0.31 eV, of which a film 500 nm thick on a mirror, with no reflection at its front, absorbs 63.5. With only the radiative loss of a perfect absorber with that gap, the film's efficiency would be 4.9%.", "Without the coupling, by the same functional and shift, absorption would reach 1 per μm at 1.41 eV, which is 0.63 eV above its band gap of 0.78 eV; the spread between polarisations would be 0.84 eV; at 589 nm the absorption would be 11 per μm and the index 4.50; the film's efficiency would be 17.2%.", "Local fields would lower the index and the absorption most for light polarised perpendicular to its layers. The shift exceeds the unshifted direct gap with the coupling, so the strength of the absorption near the edge is uncertain. The coupling could be strong enough here to have inverted the bands, which this crystal's symmetry wouldn't show. If it has, this isn't an ordinary insulator's spectrum. With the coupling the unshifted direct gap is under 0.15 eV. In this sum one k-point at so narrow a gap stands for its whole cell of the mesh, or is missed, so the absorption near the edge and the permittivity can be out several times over."], "on_the_method": {"known_error": "Our tests don't cover a spectrum that fails its checks."}}, "run_times": {"this_property": ["r²SCAN single point, 2 runs (6 atoms): 6 s (243 k-points) and 7 s (72 k-points) on 4 vCPUs (AMD EPYC).", "r²SCAN single point with band energies, 2 runs (6 atoms, 192 k-points): 6 s (bands at 3 k-points) and 17 s (bands at 87 k-points) on 4 vCPUs (AMD EPYC).", "HSE06 single point with band energies (6 atoms, 147 k-points, bands at 1 k-point): 27 s on 16 vCPUs (AMD EPYC).", "r²SCAN+SOC single point with band energies (6 atoms, 147 k-points, with a search for the band edges over many further k-points): 57 s on 16 vCPUs (AMD EPYC).", "r²SCAN+SOC ground state and band symmetries (6 atoms, 72 k-points): 28 s on 16 vCPUs (AMD EPYC).", "r²SCAN+SOC single point with independent-particle optics (6 atoms, 243 k-points, 15,552-point k-mesh for the optics, 68 empty bands): 14 min on 32 vCPUs (AMD EPYC).", "r²SCAN single point with independent-particle optics (6 atoms, 243 k-points, 15,552-point k-mesh for the optics, 34 empty bands): 3.5 min on 16 vCPUs (AMD EPYC).", "r²SCAN single point with independent-particle optics (6 atoms, 243 k-points, 34 empty bands, k·p interpolation between the k-points): 3.4 min on 4 vCPUs (AMD EPYC).", "Together these used 9.2 vCPU-hours."]}}